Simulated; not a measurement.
{"step": "HI* → H* + I*", "covered_by": "acac*, 5 in the cell, or 3.1 a nm²", "abbreviations": {"acac": "acetylacetonate, C5H7O2"}, "face": "Ir(111)", "about": "Part of a network of reactions for the thermal atomic layer deposition of Ir on itself. The slab was cut from the crystal at rev-vdW-DF2's lattice (a = 3.859 Å), and is 11.1 Å thick, with its lowest 67% of atoms held. In rev-vdW-DF2's tests of this slab with Cl, CO and an adatom, a finer k-mesh than the energies' moved an energy of adsorption by up to 0.02 eV (1.0%), a wider cell (where the site was the same) by 0.05 eV (2.3%), and more held layers by 0.06 eV (2.9%), where the percentages are of those energies' mean size.", "method": "Plane-wave PAW DFT in our DFT code. rev-vdW-DF2 made the structures and vibrations, from starts that learned potentials proposed, and r²SCAN+rVV10, optB88-vdW and RPBE are single points on those structures. optB88-vdW is close kin to rev-vdW-DF2, so their agreement shows little. RPBE has no dispersion, so it binds large fragments too weakly, to the slab and to each other. A star marks what is adsorbed. Energies are electronic, with no zero-point energy unless they say so. PET-MAD ran with D3 dispersion. The slab is Ir150, with its lowest 100 atoms held, in a cell of 1.61 nm² by 30 Å, with a dipole correction. Its k-mesh is 2×2 shifted for structures and 3×3 shifted for energies, which are extrapolated from a Gaussian smearing of 0.2 eV. Each energy had a search for lower electronic states. rev-vdW-DF2's also tested for a magnet, and the other methods have spin only where it found one. In a bond or a structure the slab's atoms are marked (s) and the layer's (l), and z is from the slab's highest atom under the layer alone. Atoms count as bonded within 1.22 times the sum of their covalent radii plus 0.1 Å, and hollows of different stacking aren't told apart. Wavenumbers are with the slab held still, so by the reduced mass the stretch of a bond to one of its atoms is too low, by up to about half where that atom is much the lighter. The layer is held still too, so the stretch of a heavy atom's bond to one of its light atoms can be several times too low. The layer's copies are spectators, and whatever the equation names is added to them. Every structure has that same count, which stay whole on the slab but are arranged anew, and its energy is taken against the layer alone, as its own search arranged it, which needn't be the lowest way. What is added can squeeze the spectators into the rest of a small cell, which can cost more than on a wide face at this coverage. Only a metal atom that is added, bare or in a complex, may bond to spectators, and not if one of its ligands is their like. Any other bond to one counts as another species, and so as another step. Whether such a layer would form, or last at a process's temperature, isn't tested here. Each reactant and product is at its lowest found, in a cell of its own with the whole layer.", "the_layer_alone_in_rev-vdW-DF2": {"copies_by_their_bonds": {"C to 1 Ir; O to 1 Ir (×2)": 3, "C to 1 Ir (×2); O to 1 Ir (×2)": 2}}, "search": "The learned potential PET-MAD began 18 scans and 40 guesses with the bonds half made, tried tops in 80 further arrangements of the spectators, and refined the lowest. Another search began from a low pose of HI* that DFT had relaxed. DFT tried only the lowest few paths, and a lower one may exist. Moves between sites, of the spectators too, are taken to be faster than the step.", "known_errors": ["Against 15 barriers of small molecules on Ru, Rh, Ir and NiAl, derived from measurements (three are those of functionals that match molecular beams, one of them RPBE), the mean absolute error was 0.41 eV (46% of the mean size) in rev-vdW-DF2, 0.50 (55%) in r²SCAN+rVV10, 0.35 (39%) in optB88-vdW and 0.16 (18%) in RPBE. On average rev-vdW-DF2 put the 7 from the gas 0.56 eV (77%) too low, the 5 splittings on the surface 0.29 eV (31%) too low and the 3 recombinations 0.28 eV (22%) too high. In rev-vdW-DF2, 29 differences between them of over 0.2 eV (0.87 on average) were 58% off, and 86% had the right sign. So rev-vdW-DF2 missed our pass mark (0.2 eV and 25%, with differences under 50% off and 85% right in sign). RPBE met it. Trends between faces are barely tested. No measured case had a halogen, a precursor or a large ligand, or was on Mo or a silicide.", "That check is of clean faces. Among spectators only two values were checked, water's binding among O on Ru and CO's barrier to burning among O on Rh (with 0.44 of a layer, against the measured 0.5), and the mean absolute error was 0.18 eV (20% of the mean size) in rev-vdW-DF2, 0.33 (37%) in r²SCAN+rVV10, 0.18 (21%) in optB88-vdW and 0.27 (30%) in RPBE. These are too few for a pass.", "A lower arrangement may exist. A fragment that is no step's reactant has seldom had such a start.", "Of 161 random states and tops on covered faces, a search twice as long from another seed found one lower by over 0.1 eV for 29 (18%), by 1.12 eV at most, and only a higher one for 25. It found one for 1 of the 2 that had none.", "In 14 random cases with no spin in the narrower cells, VASP's r²SCAN+rVV10 gave the saddles' heights over their two ends within 0.008 eV of this program's on average (1.0% of their mean size), and 0.04 eV at worst."], "outcome": "The top is a saddle that was converged on DFT's forces, with a negative curvature along its mode. DFT relaxations from its two sides gave the structures before and after it. Those could stop at 0.05 eV/Å, so either may be a shelf and no true minimum. The saddle's mode hardly changes the reacting I–H distance, so it's mainly another motion, such as a turn, a slide or an approach to the slab.", "top_above_the_reactants_eV": {"covered": {"rev-vdW-DF2": 0.58, "r²SCAN+rVV10": 0.47, "optB88-vdW": 0.71, "RPBE": 1.69, "range": "1.22 eV, 141% of their mean size (0.24 eV without RPBE)"}}, "top_above_the_free_molecule_eV": {"covered": {"r²SCAN+rVV10": 0.18, "optB88-vdW": 0.39, "RPBE": 1.84, "signs": "agree"}}, "top_above_the_products_eV": {"covered": {"rev-vdW-DF2": 2.21, "r²SCAN+rVV10": 2.4, "optB88-vdW": 2.07, "RPBE": 2.21, "range": "0.33 eV, 15% of their mean size (0.33 eV without RPBE)"}}, "reaction_energy_eV": {"covered": {"rev-vdW-DF2": -1.63, "r²SCAN+rVV10": -1.93, "optB88-vdW": -1.36, "RPBE": -0.52, "range": "1.41 eV, 104% of their mean size (0.57 eV without RPBE)", "signs": "agree"}, "clean": {"rev-vdW-DF2": -1.79, "r²SCAN+rVV10": -2.01, "optB88-vdW": -1.71, "RPBE": -1.63}}, "rates": {"about": "By transition-state theory, at kT/h over the highest in free energy of the top and the two sides, with no tunnelling, diffusion or count of equivalent paths. Where two fragments meet, a constant is per site, and is to be multiplied by both coverages. The adsorbate's atoms vibrate harmonically on a rigid slab, with imaginary modes and those under 50 cm⁻¹ raised to that, which understates the entropy of what is loosely bound. They leave out the layer's own vibrations and the entropy of its arrangements.", "°C": [200, 300, 400], "forward": {"rev-vdW-DF2_zero_point_change_to_the_top_eV": -0.01, "rev-vdW-DF2_prefactor_over_the_top_at_300_°C_per_s": "1.4e+12", "log10_rate_constant_per_s": {"rev-vdW-DF2": [6.0, 7.1, 7.8], "r²SCAN+rVV10": [7.2, 8.0, 8.6], "optB88-vdW": [4.6, 6.0, 6.9], "RPBE": [-5.8, -2.7, -0.5], "range": [13.0, 10.7, 9.1], "range_without_RPBE": [2.6, 2.0, 1.7]}}, "backward": {"rev-vdW-DF2_zero_point_change_to_the_top_eV": -0.04, "rev-vdW-DF2_prefactor_over_the_top_at_300_°C_per_s": "1.5e+13", "log10_rate_constant_per_s": {"rev-vdW-DF2": [-10.0, -5.9, -3.0], "r²SCAN+rVV10": [-12.0, -7.6, -4.4], "optB88-vdW": [-8.5, -4.7, -2.0], "RPBE": [-10.0, -5.9, -3.0], "range": [3.5, 2.9, 2.4], "range_without_RPBE": [3.5, 2.9, 2.4]}}, "from_the_gas": {"about": "Of an ideal gas that is trapped at every collision, and then either leaves or takes this step, on 15 sites a nm². It assumes a free way to where the path begins, which may be a ready hole in the layer, so the real chance may be orders of magnitude lower.", "collisions_per_site_and_s_at_10_Pa": [7100.0, 6500.0, 6000.0], "log10_chance_per_collision_if_the_way_in_is_free": {"rev-vdW-DF2": [-6.3, -5.5, -4.9], "r²SCAN+rVV10": [-4.6, -4.1, -3.7], "optB88-vdW": [-6.8, -5.9, -5.2], "RPBE": [-22.3, -18.7, -16.1], "range": [17.7, 14.6, 12.4], "range_without_RPBE": [2.2, 1.8, 1.5]}}}, "in_rev-vdW-DF2": {"apart": {"HI*": "it lies clear of the slab", "H*": "H to 1 Ir", "I*": "I to 3 Ir"}, "along_the_path": {"before": {"eV_against_the_top_on_the_structures_mesh": -0.14, "parting_I1–H2_Å": 1.67, "bonded": "no bond to the slab"}, "top": {"eV_against_the_top_on_the_structures_mesh": 0.0, "parting_I1–H2_Å": 1.65, "bonded": "I to 1 Ir"}, "after": {"eV_against_the_top_on_the_structures_mesh": -1.43, "parting_I1–H2_Å": 2.79, "bonded": "I to 2 Ir; H to 1 Ir"}}, "at_the_top": {"bonds_to_the_slab_Å": {"I1–Ir(s)": [3.01]}, "own_bonds_Å": {"I1–H2": 1.65}, "bader_charge_e": 0.16, "bader_charges_e": {"I1": 0.22, "H2": -0.07}, "work_function_eV": {"the_layer_alone": 3.24, "with_it": 3.32}, "wavenumbers_cm-1": "253i 27 46 91 393 2029", "to_the_nearest_spectators_Å": ["I1–O(l) 2.86", "I1–H(l) 2.90", "I1–H(l) 3.18"], "structure_Å": "I1 0.00 0.00 2.77; H2 1.49 0.71 2.67; Ir(s) -0.46 0.67 -0.12; O(l) -2.18 -1.69 2.01; H(l) 1.28 2.59 2.54; H(l) 2.84 -1.43 2.60"}}, "notes": ["HI* is bound differently on the clean face (I to 1 Ir), so the two faces' values are of unlike states.", "Some of the clean face's values are from a cell of another width.", "In RPBE the reactant lies above the free molecule at this structure, so barriers and rates from that state mean little there."], "doubts": ["Some of these results are doubtful; see the notes after them."], "notes_on_the_results": {"doubts": ["In rev-vdW-DF2 2 of 4 starts of HI* on the clean face didn't stay as they were. The lowest of those became H* + I*, 1.78 eV below the given state, which may be short-lived."]}, "run_times": ["a search for a fragment's layers with the learned potential PET-MAD (276 atoms): 7,503 s on 16 vCPUs (AMD EPYC).", "anneals by molecular dynamics, and relaxations with a learned potential, and not DFT (220 atoms): 168 s on one shared H100.", "relaxations with a learned potential, and not DFT (220 atoms): 5 s on one shared H100.", "rev-vdW-DF2 relaxation of a slab in our DFT code, 5 runs (220 atoms): 433 to 1,259 s each on 16 vCPUs (AMD EPYC).", "a run of our DFT code that needed more memory (220 atoms): 724 s on 32 vCPUs (AMD EPYC).", "rev-vdW-DF2 single point on a slab in our DFT code, with a search for lower electronic states (220 atoms): 925 s on 60 vCPUs (Intel Xeon).", "a search for a fragment's poses with the learned potential PET-MAD (152 atoms): 255 s on 16 vCPUs (AMD EPYC).", "a search for a fragment's poses among spectators with the learned potential PET-MAD (222 atoms): 1,888 s on 16 vCPUs (Intel Xeon).", "a search for a step's saddles with the learned potential PET-MAD, 2 runs (222 atoms): 4,762 to 5,853 s each on 16 vCPUs (AMD EPYC, Intel Xeon).", "rev-vdW-DF2 search for a saddle and its ends in our DFT code, with the learned potential PET-MAD choosing the steps, 2 runs (222 atoms): 3,766 to 6,956 s each on 16 vCPUs (AMD EPYC).", "rev-vdW-DF2 single point on a slab in our DFT code, with a search for lower electronic states, 2 runs (220 to 222 atoms): 1,705 to 3,268 s each on 32 vCPUs (AMD EPYC, Intel Xeon).", "r²SCAN+rVV10 single point on a slab in our DFT code, with a search for lower electronic states, 2 runs (220 to 222 atoms): 532 to 773 s each on 32 vCPUs (AMD EPYC, Intel Xeon).", "optB88-vdW single point on a slab in our DFT code, with a search for lower electronic states, 2 runs (220 to 222 atoms): 193 to 230 s each on 32 vCPUs (AMD EPYC, Intel Xeon).", "RPBE single point on a slab in our DFT code, with a search for lower electronic states, 2 runs (220 to 222 atoms): 128 to 254 s each on 32 vCPUs (AMD EPYC).", "rev-vdW-DF2 single point on a slab in our DFT code, with a search for lower electronic states (220 atoms): 176 s on 16 vCPUs (AMD EPYC).", "rev-vdW-DF2 force constants of an adsorbate by finite differences in our DFT code (222 atoms): 1,057 s on 16 vCPUs (AMD EPYC)."]}